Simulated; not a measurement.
{"formula": "Ga2O3", "space_group": "C2/m", "property": "a dopant's or impurity's charge states, levels and formation energy", "of": {"defect": "interstitial Cu"}, "series": ["Guests between the atoms in Ga2O3 (C2/m)", "Cu between the atoms in different crystals"], "results": {"r²SCAN": {"method": {"name": "r²SCAN supercell at one k-point, searched from several starting structures in PBEsol, corrected for its size, and set against HSE06's band edges, with the energies of the states that are stable or nearly so from a larger supercell of 160 atoms", "program": "VASP 6.6.1 for the supercells and the alignment of the band edges, and our DFT code for the host's permittivities, gap in HSE06 and competing phases, with our own scripts for the search, the relaxations and the size correction", "known_error": "As it's run here, against 10 measured levels of interstitials (all in Si or Ge), this method was 0.08 eV off on average, or 7% of the gap (18% at worst), where guessing mid-gap is 27% off. Any that it didn't find in the gap (2) count as at its edge. That passed our mark. The tests of the method as it's run here weren't blind: the calculation, and our rules for which values count, were refined after results on those cases had been seen, though nothing was fitted to them. Formation energies were checked only for 8 interstitial 3d metals in Si, and were 0.43 eV (16%) from measured ones on average, and mostly too low.", "formation_energies": "They are VASP's, all lowered by 0.08 eV, which is our DFT code's difference from it on single points at a charge of +1, each with its own elements. That is because VASP's PAW files here are lighter."}, "values": {"host_band_gap_in_HSE06_eV": 4.2, "stable_charges": [3, 2, 1, 0], "further_charges_may_be_stable": true, "transition_levels": [{"charges": "+3/+2", "above_valence_band_eV": 0.6, "below_conduction_band_eV": 3.59}, {"charges": "+2/+1", "above_valence_band_eV": 1.29, "below_conduction_band_eV": 2.9}, {"charges": "+1/0", "rests_on": "a hydrogen-like model with r²SCAN's band mass", "above_valence_band_eV": 4.17, "below_conduction_band_eV": 0.03, "kind": "shallow donor"}], "formation_energy_with_fermi_level_at_valence_band_top_eV": {"+3": -2.29, "+2": -1.68, "+1": -0.39, "0": 3.78}, "formation_energy_with_fermi_level_in_mid_gap_eV": 1.71, "growth_for_these_energies": {"favours_the_defect": "most", "chemical_potentials_from_elements_at_0_K_eV": {"Cu": 0.0}, "in_equilibrium_with": ["elemental Cu"]}, "unpaired_electrons": {"+3": 2, "+2": 1, "+1": 0}, "capture_of_a_carrier": {"charge_before": 2, "captures": "electron", "zero_phonon_line_eV": 2.9, "relaxation_energy_eV": 1.07, "mean_phonon_energy_meV": 57, "huang_rhys_factor": 18.7, "classical_barrier_to_nonradiative_capture_eV": 0.78, "emission_peak_if_radiative_eV": 1.83, "emission_width_at_300_K_eV": 0.65}}, "bader_charges": {"method": "Bader's partition of r²SCAN's density in our DFT code, on VASP's structures and spins, in units of e. They are usually much smaller than formal charges.", "by_the_cell's_charge": {"+3": {"guest": 1.39, "nearest_neighbours": [{"element": "O", "count": 6, "mean_charge": -1.23, "in_the_perfect_crystal": -1.33}]}, "+2": {"guest": 1.06, "nearest_neighbours": [{"element": "O", "count": 3, "mean_charge": -1.26, "in_the_perfect_crystal": -1.33}]}, "+1": {"guest": 0.62, "nearest_neighbours": [{"element": "O", "count": 2, "mean_charge": -1.28, "in_the_perfect_crystal": -1.33}]}}}, "second_code": {"method": "Our DFT code repeated the stable states in r²SCAN as single points on VASP's structures and spins, with its own PAW files and its own energies of the elements. It then searched each for a lower electronic state, with the spin free and the atoms held. The structures, the band edges, any change in a larger supercell and any hydrogen-like estimate are taken from the first calculation, so those aren't checked.", "levels_above_valence_band": {"(+3/+2)": {"VASP_eV": 0.6, "dft_eV": 0.64, "difference_as_percent_of_the_gap": 0.8}, "(+2/+1)": {"VASP_eV": 1.29, "dft_eV": 1.36, "difference_as_percent_of_the_gap": 1.5}}, "formation_energy_from_the_elements_in_mid_gap": {"VASP_eV": 1.79, "dft_eV": 1.71, "difference_as_percent": -4.4}, "search_by_charge": {"+3": "It found no state more than 0.05 eV lower.", "+2": "It found no state more than 0.05 eV lower.", "+1": "It found no state more than 0.05 eV lower."}}, "g0w0": {"method": "Our DFT code ran G₀W₀ from r²SCAN, without spin–orbit coupling, on the host's own cell, with a k-mesh of 5×3×5, and on the defect's closed shells, with the supercell's 80 sites and one k-point. A closed shell's quasiparticle gives the level with the atoms held, and our own code corrects that for the cell's size, taking its charge as a point. VASP's energy of the relaxation that follows is added where an electron leaves, and subtracted where one arrives. A level that takes several electrons at once is the mean of its steps. These levels weren't converged in the cell's size or checked against measurements, and a d or f level can depend strongly on the functional from which G₀W₀ starts.", "host's_gap_eV": 4.91, "levels": {"(+2/+1)": {"r²SCAN's_level_as_percent_of_HSE06's_gap": 31, "G₀W₀'s_level_above_its_valence_band_eV": 1.53, "as_percent_of_its_gap": 31, "steps": [{"from_charge": 1, "to_charge": 2, "G₀W₀'s_level_with_the_atoms_held_eV": 0.74, "r²SCAN's_relaxation_energy_eV": 0.86, "change_in_a_larger_supercell_eV": -0.07}]}}}}, "HSE06": {"method": {"name": "HSE06 supercell at one k-point, with the atoms relaxed from where r²SCAN left them after a search in PBEsol, and corrected for its size, with r²SCAN's changes of energy in a larger supercell of 160 atoms", "program": "Our DFT code, after the semilocal runs in VASP 6.6.1, with our own scripts for the search, the relaxations and the size correction", "known_error": "As it's run here, against 9 measured levels of interstitials (all in Si or Ge), this method was 0.13 eV off on average, or 12% of the gap (28% at worst), where guessing mid-gap is 26% off. Any that it didn't find in the gap (2) count as at its edge. That missed our pass mark, since it lacked over a fifth of the levels. It gave no value for 1 more. The tests of the method as it's run here weren't blind: the calculation, and our rules for which values count, were refined after results on those cases had been seen, though nothing was fitted to them."}, "values": {"host_band_gap_eV": 4.21, "stable_charges": [3, 2, 1, 0], "transition_levels": [{"charges": "+3/+2", "above_valence_band_eV": 0.18, "below_conduction_band_eV": 4.02}, {"charges": "+2/+1", "above_valence_band_eV": 1.38, "below_conduction_band_eV": 2.82}, {"charges": "+1/0", "rests_on": "a hydrogen-like model with r²SCAN's band mass", "above_valence_band_eV": 4.17, "below_conduction_band_eV": 0.03, "kind": "shallow donor"}], "capture_of_a_carrier": {"charge_before": 2, "captures": "electron", "zero_phonon_line_eV": 2.82, "relaxation_energy_eV": 1.24, "mean_phonon_energy_meV": 60, "huang_rhys_factor": 20.6, "classical_barrier_to_nonradiative_capture_eV": 0.51, "emission_peak_if_radiative_eV": 1.59, "emission_width_at_300_K_eV": 0.71}}}, "DD-RSH-CAM": {"method": {"name": "DD-RSH-CAM supercell at one k-point, with the atoms relaxed from where r²SCAN left them after a search in PBEsol, and corrected for its size, with r²SCAN's changes of energy in a larger supercell of 160 atoms", "program": "Our DFT code, after the semilocal runs in VASP 6.6.1, with our own scripts for the search, the relaxations and the size correction", "known_error": "As it's run here, against 9 measured levels of interstitials (all in Si or Ge), this method was 0.23 eV off on average, or 20% of the gap (54% at worst), and mostly too high, where guessing mid-gap is 26% off. Any that it didn't find in the gap (2) count as at its edge. That missed our pass mark, since it lacked over a fifth of the levels. It gave no value for 1 more. The tests of the method as it's run here weren't blind: the calculation, and our rules for which values count, were refined after results on those cases had been seen, though nothing was fitted to them."}, "values": {"host_band_gap_eV": 5.72, "stable_charges": [3, 2, 1, 0], "further_charges_may_be_stable": true, "transition_levels": [{"charges": "+3/+2", "above_valence_band_eV": 0.97, "below_conduction_band_eV": 4.75}, {"charges": "+2/+1", "above_valence_band_eV": 3.36, "below_conduction_band_eV": 2.37}, {"charges": "+1/0", "rests_on": "a hydrogen-like model with r²SCAN's band mass", "above_valence_band_eV": 5.69, "below_conduction_band_eV": 0.03, "kind": "shallow donor"}], "capture_of_a_carrier": {"charge_before": 1, "captures": "hole", "zero_phonon_line_eV": 3.36, "relaxation_energy_eV": 1.41, "mean_phonon_energy_meV": 54, "huang_rhys_factor": 26.3, "classical_barrier_to_nonradiative_capture_eV": 0.67, "emission_peak_if_radiative_eV": 1.95, "emission_width_at_300_K_eV": 0.73}}}}, "agreement": "The functionals r²SCAN, HSE06 and DD-RSH-CAM agree that this defect can turn positive (a donor level), and that it is stable at a charge of +3, +2, +1 and 0. A level counts here however deep it is, and needn't dope the crystal. Further charges may be stable in r²SCAN and DD-RSH-CAM. Of the levels that can be compared, (+2/+1) differs most: r²SCAN, HSE06 and DD-RSH-CAM put it 31%, 33% and 59% of the way up their gaps, and differ by 28% of the gap. These results aren't independent: the hybrids start from r²SCAN's structures and spins, or from each other's, and try no other charge, and r²SCAN takes HSE06's band edges.", "formation_energy_from_the_elements_in_mid_gap": {"about": "The guest comes from its element at 0 K, and any atom that it replaces returns to its own, so no compound limits their chemical potentials. The Fermi level is in the middle of HSE06's gap, and each method has its own lowest charge there. The elements have r²SCAN's structures and magnetic orders in each method, but for weak moments and moves worth under 0.05 eV, and any change that r²SCAN found in a larger supercell is added in each. Unless it's noted otherwise, the r²SCAN and rev-vdW-DF2 values are VASP's, shifted by our DFT code's difference from it on single points in r²SCAN. The HSE06 value comes from the same code and supercells as its levels, with no dispersion forces. The rev-vdW-DF2 value comes from single points in VASP on r²SCAN's structures and spins, at each charge within 0.5 eV of the lowest in r²SCAN. HSE06's and rev-vdW-DF2's formation energies haven't been checked against measurements.", "r²SCAN": {"program": "VASP, shifted towards our DFT code", "charge": 1, "energy_eV": 1.71}, "HSE06": {"program": "our DFT code", "charge": 1, "energy_eV": 1.65, "by_charge_with_fermi_level_at_valence_band_top_eV": {"+3": -2.02, "+2": -1.83, "+1": -0.45}}, "rev-vdW-DF2": {"program": "VASP, shifted towards our DFT code", "charge": 1, "energy_eV": 1.74}, "agreement": {"on_the_sign": "they agree", "spread_eV": 0.09, "spread_as_percent_of_the_mean_size": 5}}, "explaining_quantities": {"about": "These are for the first supercell, and the charges that came out stable, except those whose energy is only an estimate. Each functional relaxes from the last one's structure, and stops once it's predicted to gain under 8 meV more (16 in r²SCAN, after its first step), so distances may be a few hundredths of an Å off its own minimum, or still the last one's. One k-point can split bonds that should be equal, by as much as 6% for a soft centre in a narrow gap, and so a splitting of that size doesn't show a real distortion. A guest's move off its site may be false too. Orbitals are Kohn–Sham ones at the supercell's one k-point, which misses the band edges, and count from that functional's own valence-band top with no correction for the cell's charge, so they aren't transition levels. The nearest atoms needn't all be bonded.", "host_band_edges_on_r²SCAN's_structure_with_the_mean_potentials_aligned": {"r²SCAN": {"valence_band_top_eV": 0.0, "conduction_band_bottom_eV": 3.0}, "HSE06": {"valence_band_top_eV": -0.86, "conduction_band_bottom_eV": 3.34}}, "host_static_permittivity_in_r²SCAN_principal_values": [10.1, 10.5, 12.4], "r²SCAN": {"moments_and_shares": "within VASP's atomic spheres", "by_charge": {"+3": {"nearest_atoms_Å": {"O": [1.85, 1.94, 1.95, 2.05, 2.08, 2.1]}, "largest_move_of_a_host_atom_Å": 1.53, "the_cell's_moment_μB": 2, "moment_on_the_guest_μB": 0.91, "highest_filled_orbital": {"eV": -0.03, "percent_on_the_guest": 4}, "lowest_empty_orbital": {"eV": 0.76, "percent_on_the_guest": 55}}, "+2": {"nearest_atoms_Å": {"O": [1.78, 1.81, 2.09, 2.41]}, "largest_move_of_a_host_atom_Å": 0.39, "the_cell's_moment_μB": 1, "moment_on_the_guest_μB": 0.59, "highest_filled_orbital": {"eV": -0.09, "percent_on_the_guest": 1}, "lowest_empty_orbital": {"eV": 0.92, "percent_on_the_guest": 63}}, "+1": {"nearest_atoms_Å": {"O": [1.8, 1.8], "Ga": [2.43, 2.43]}, "largest_move_of_a_host_atom_Å": 0.33, "the_cell's_moment_μB": 0, "highest_filled_orbital": {"eV": 0.92, "percent_on_the_guest": 66}, "lowest_empty_orbital": {"eV": 3.8, "percent_on_the_guest": 5}}}}, "HSE06": {"moments_and_shares": "Hirshfeld's and Voronoi's, in our DFT code", "by_charge": {"+3": {"nearest_atoms_Å": {"O": [1.83, 1.93, 1.94, 2.03, 2.06, 2.07]}, "largest_move_of_a_host_atom_Å": 1.51, "the_cell's_moment_μB": 2, "moment_on_the_guest_μB": 1.04, "highest_filled_orbital": {"eV": -0.07, "percent_on_the_guest": 1}, "lowest_empty_orbital": {"eV": 2.37, "percent_on_the_guest": 57}}, "+2": {"nearest_atoms_Å": {"O": [1.78, 1.81, 2.08, 2.39]}, "largest_move_of_a_host_atom_Å": 0.4, "the_cell's_moment_μB": 1, "moment_on_the_guest_μB": 0.71, "highest_filled_orbital": {"eV": -0.09, "percent_on_the_guest": 0}, "lowest_empty_orbital": {"eV": 2.81, "percent_on_the_guest": 65}}, "+1": {"nearest_atoms_Å": {"O": [1.8, 1.8], "Ga": [2.44, 2.44]}, "largest_move_of_a_host_atom_Å": 0.31, "the_cell's_moment_μB": 0, "highest_filled_orbital": {"eV": 0.98, "percent_on_the_guest": 57}, "lowest_empty_orbital": {"eV": 5.04, "percent_on_the_guest": 3}}}}, "DD-RSH-CAM": {"moments_and_shares": "Hirshfeld's and Voronoi's, in our DFT code", "by_charge": {"+3": {"nearest_atoms_Å": {"O": [1.81, 1.91, 1.92, 1.98, 2.04, 2.04]}, "largest_move_of_a_host_atom_Å": 1.5, "the_cell's_moment_μB": 2, "moment_on_the_guest_μB": 1.3, "highest_filled_orbital": {"eV": -0.09, "percent_on_the_guest": 0}, "lowest_empty_orbital": {"eV": 5.08, "percent_on_the_guest": 54}}, "+2": {"nearest_atoms_Å": {"O": [1.79, 1.81, 2.07, 2.35]}, "largest_move_of_a_host_atom_Å": 0.4, "the_cell's_moment_μB": 1, "moment_on_the_guest_μB": 0.86, "highest_filled_orbital": {"eV": -0.1, "percent_on_the_guest": 0}, "lowest_empty_orbital": {"eV": 6.04, "percent_on_the_guest": 34}}, "+1": {"nearest_atoms_Å": {"O": [1.8, 1.8], "Ga": [2.43, 2.43]}, "largest_move_of_a_host_atom_Å": 0.27, "the_cell's_moment_μB": 0, "highest_filled_orbital": {"eV": 1.0, "percent_on_the_guest": 55}, "lowest_empty_orbital": {"eV": 6.58, "percent_on_the_guest": 3}}}}}, "structure": {"host": {"relaxed_in": "r²SCAN", "relaxed_by": "our DFT code", "cell": {"a": 12.256, "b": 3.04, "c": 5.809, "beta": 103.81}, "sites": [["Ga", "4i", 0.0905, 0, 0.2948], ["Ga", "4i", 0.3413, 0, 0.1856], ["O", "4i", 0.1642, 0, 0.6091], ["O", "4i", 0.1733, 0, 0.0635], ["O", "4i", 0.4963, 0, 0.7562]], "starting_structure": "a measured one from the Crystallography Open Database"}, "defect_in_r²SCAN": {"supercell_vectors_Å": [[7.517, 1.52, -5.638], [-6.128, 7.599, -0.002], [4.74, 7.599, 5.643]], "the_16_nearest_atoms_from_the_guest_by_charge_Å": {"+3": [["O", 1.68, 0.0, 0.78], ["O", 0.15, 1.4, -1.34], ["O", 0.15, -1.43, -1.32], ["O", -1.99, -0.01, -0.49], ["O", -0.65, 1.39, 1.41], ["O", -0.62, -1.41, 1.42], ["Ga", -1.92, -0.03, 1.39], ["Ga", 0.68, -0.04, -2.51], ["Ga", 1.34, 1.52, 1.95], ["Ga", 1.36, -1.53, 1.94], ["Ga", -1.84, 1.59, -1.7], ["Ga", -1.84, -1.61, -1.69], ["O", -1.48, -0.01, -3.0], ["Ga", 1.2, 2.97, -1.04], ["Ga", 1.26, -2.97, -1.06], ["O", 1.11, 0.02, 3.29]], "+2": [["O", 1.61, 0.49, -0.58], ["O", -1.36, -1.1, 0.48], ["O", -1.07, 1.74, 0.48], ["O", 0.49, 0.37, 2.33], ["Ga", 2.1, 0.46, 1.34], ["Ga", -1.68, 0.42, 1.87], ["Ga", -1.79, -1.17, -1.41], ["O", -0.22, -1.04, -2.43], ["Ga", 1.8, -1.12, -1.9], ["Ga", -1.64, 1.95, -1.3], ["O", 1.32, -2.53, -0.65], ["O", -2.63, 0.43, -1.58], ["O", -0.2, 1.93, -2.48], ["Ga", 1.75, 2.01, -1.86], ["Ga", 1.84, -2.64, 1.11], ["O", 2.88, -1.15, 1.42]], "+1": [["O", -1.52, 0.78, 0.57], ["O", 1.51, -0.79, -0.57], ["Ga", 1.86, -0.79, 1.35], ["Ga", -1.87, 0.78, -1.34], ["O", -0.35, 0.76, -2.47], ["O", 0.34, -0.77, 2.47], ["Ga", 1.66, 0.8, -1.87], ["O", 1.23, 2.25, -0.63], ["Ga", -1.68, -0.81, 1.87], ["O", -1.24, -2.27, 0.63], ["Ga", 1.68, 2.29, 1.16], ["Ga", -1.7, -2.3, -1.16], ["O", 2.72, 0.8, 1.5], ["O", -2.74, -0.81, -1.49], ["O", 0.31, 2.24, 2.43], ["O", -0.33, -2.25, -2.43]]}}}, "notes": {"on all the methods": ["Charges from +3 to −1 were calculated, in a supercell of 80 atoms whose images lie 9.5 Å apart. There, at one mean-value k-point, away from Γ, VASP relaxed 80 defect structures with PBEsol, and then, with r²SCAN, the best at each charge that the defect held. A relaxation stops, often at its first step in the second functional, once it is predicted to gain under 4 meV more in the first or 8 meV in the second (16 after its first step), and that gain is counted. One that runs out of steps may have up to 50 meV left. The size correction (after Kumagai and Oba) uses a static permittivity of 10.1 to 12.5 by axis. Of the structures in PBEsol, 36 began from random places, at charges of +3, +2 and +1, and five of these came to no usable end. Where PBEsol left other forms near the best there, the lowest few were relaxed in r²SCAN too. Last, four in PBEsol began from the best structure of a nearby charge. That stage, with its finds carried to nearby charges, lowered the first supercell's own state by 0.12 eV at +3. Since the first supercell's size can decide between close structures, two more of them, at a charge of +2, were relaxed in r²SCAN in a larger one too. No clearly lower state came of that.", "Only its likeliest places and some random ones were calculated, so a lower one may have been missed.", "A guest that takes a host atom's site, and leaves that atom between the others, can count as this defect too, but the search often misses such forms. The values aren't compared with those of the two as separate defects, which may cost less.", "Only the nearest neighbours are listed, so longer bonds may be left out.", "Every value leaves out spin–orbit coupling, which in r²SCAN hardly changes the host's gap.", "The host was relaxed with its symmetry kept. On a coarser k-mesh that both codes took, VASP's gap with the supercell's PAW files differs from our DFT code's in HSE06 by −0.022 eV (−0.5%), and in DD-RSH-CAM by −0.020 eV (−0.4%).", "DD-RSH-CAM's share of exact exchange comes from the electronic permittivity in r²SCAN, and wasn't made self-consistent. Fitted to the screening in the random-phase approximation on r²SCAN's bands, its inverse range is 1.48 Å⁻¹.", "The search can still miss a lower structure. In 91 settled defects of a random sample, twelve further random starting structures at each charge that they held lowered the least energy at some Fermi level by over 0.1 eV in 11, in r²SCAN's first supercell. The median of those falls was 0.4 eV (17% of the gap), and the largest 1.9 eV. Counting unstable charges too, 27 of 424 states fell by over 0.1 eV. This record's values include no such further random structures.", "At a charge of +3, the stage with random starts replaced the search's earlier state, for a gain of under 0.5 eV. That earlier state didn't go on to any larger supercell or hybrid, where it could be the lower. ", "To scale any error here, 0.1 eV is 2.4% of this crystal's gap in HSE06. The tests and other runs of ours that the methods' notes cite mostly used earlier builds of the programs."], "on r²SCAN": ["Aligned by the mean electrostatic potential, HSE06's valence-band top lies 0.86 eV below r²SCAN's, and its conduction-band bottom 0.34 eV above r²SCAN's, whose gap is 3.00 eV with the supercell's settings. Unless it is said below, a deep level stays put while those edges move, so its depth changes by that edge's shift.", "With r²SCAN, VASP also relaxed the states that are stable or nearly so in a larger supercell, of 160 atoms whose images lie 12.2 Å apart, and corrected them likewise. That changed their energies by −0.17 eV at +3, +0.08 eV at +2 and +0.01 eV at +1. The results include those changes, while the structures and the relaxation that follows a capture are the first cell's. Any other charge takes the change of the nearest one that was repeated. Counting from the valence-band top, the first cell alone gave (+3/+2) at 0.35 eV; (+2/+1) at 1.36 eV; (+1/0) shallow, about 0.03 eV from the conduction-band bottom by a hydrogen-like model. A still larger cell might move (+3/+2) by up to as much again, either way.", "The level (+1/0) is shallow: no deeper state of its electron was found by a search that began in PBEsol, and a hydrogen-like model with a calculated band mass of 0.26 free-electron masses binds it by roughly 0.03 eV.", "At a charge of +1, it has 2 O at 1.80 Å. At a charge of +2, with one unpaired electron and 61% of the atoms' spin on one Cu, it has 3 O at 1.78 to 2.09 Å. At a charge of +3, with two unpaired electrons and 47% of the atoms' spin on one Cu, it has 6 O at 1.85 to 2.10 Å, and one Ga atom has moved 1.5 Å away from it.", "At a charge of +2 the defect can capture an electron from the conduction-band bottom, which frees 2.90 eV. The atoms then move, by 3.9 amu^½ Å in mass-weighted distance, and give 1.07 eV to phonons, so the emission peaks at 1.83 eV. Of that relaxation, 0.34 eV is the correction for the cell's size, mostly for the ions' polarisation beyond it. The motion and its forces are only those within the cell. By the forces that set off that motion, the phonons' mean energy is 57 meV, and so the Huang–Rhys factor is 19. That makes the band 0.58 eV wide at half its height in the cold, and 0.65 eV at 300 K. The two states' parabolas cross 0.78 eV up, which is the classical barrier to capture without light. Any error in HSE06's gap passes into these energies. Stiff modes rule the phonons' mean energy, so the Huang–Rhys factor is a lower bound. This isn't the light of a transition within Cu's own d or f shells, which wasn't calculated. In our tests of an earlier version of this method in GaN, emission peaks were 0.15 to 0.9 eV too low, or 4 to 26% of its gap.", "Where Cu has a partly filled d or f shell, its levels are less sure, since r²SCAN misplaces such a shell.", "With the Fermi level less than 0.84 eV above the valence-band top its energy is below zero, so it would form until it had pushed the Fermi level back.", "The size correction reaches 1.9 eV in the first supercell, so the energy at a charge of +3 is less sure. The level (+3/+2) lies inside r²SCAN's own valence band, and would leave the gap if it moved with that edge to HSE06's. By this method, the last hole at a charge of +3 is bound hardly more deeply, if at all, than one that traps itself in the perfect crystal, which gains 0.68 eV with its self-interaction avoided. So it may belong or pass to the host, and that charge may not be stable. HSE06 often makes so wide a gap too narrow, by a few tenths of an eV or, in the widest, by over 2 eV, so levels may lie further from one edge or both than is given, and one just inside the true gap may be missed. The edges' error also passes into the formation energies of charged states, and of those with a shallow or localised carrier.", "The chemical potentials rest on energies at 0 K in r²SCAN, by our DFT code, of the elements, the host and any competing phases, each relaxed within its symmetry and searched for lower magnetic states in small cells. Those phases were picked from lists of known and predicted crystals by earlier calculations and learned potentials' estimates, so one may have been missed. Unmeasured cells that seem to be only the host with a little of the guest weren't counted.", "No charge more positive than +3 was calculated, though it may reach one, so a level may be missing, and the formation energy too high."], "on HSE06": ["Our DFT code then relaxed the perfect cell and four of the defect's structures in HSE06, on the same lattice. The perfect cell's atoms moved by up to 0.02 Å, which gained 0.03 eV, and the defect's structures were given the same moves beforehand. The valence-band top and the gap of 4.21 eV are HSE06's by our DFT code for the crystal's own cell, whose atoms were relaxed likewise, but on a k-mesh and with its symmetry kept. That widened the gap by 0.01 eV.", "At each structure's end our DFT code searched for a lower electronic state, with the net spin free. The atoms were held in that search, so it can miss a state that is lower only once they have moved. For the states that count it found none more than 0.03 eV lower.", "With r²SCAN, VASP also relaxed the states that are stable or nearly so in a larger supercell, of 160 atoms whose images lie 12.2 Å apart, and corrected them likewise. That changed their energies by −0.17 eV at +3, +0.08 eV at +2 and +0.01 eV at +1. HSE06 wasn't run in that cell, and its energies at those charges are given the same changes. A still larger cell might move a level by up to as much again, either way. Any other charge takes the change of the nearest one that was repeated.", "As the Fermi level rises through the gap, the defect's charge goes from +3 to +2, then +1, then 0. (+3/+2) lies 0.18 eV above the valence-band top and 4.02 eV below the conduction-band bottom. (+2/+1) lies 1.38 eV above the valence-band top and 2.82 eV below the conduction-band bottom. (+1/0) is shallow: no deeper state of its electron was found, and a hydrogen-like model with a calculated band mass of 0.26 free-electron masses binds it by roughly 0.03 eV. No negative state was found to be stable in the gap.", "Counting from the valence-band top, the study from r²SCAN's energies, in HSE06's gap of 4.20 eV on r²SCAN's structure, has (+3/+2) at 0.60 eV; (+2/+1) at 1.29 eV; (+1/0) shallow, about 0.03 eV from the conduction-band bottom by a hydrogen-like model.", "At a charge of +1, it has 2 O at 1.80 Å. At a charge of +2, with one unpaired electron and 71% of the atoms' spin on one Cu, it has 3 O at 1.78 to 2.08 Å. At a charge of +3, with two unpaired electrons and 52% of the atoms' spin on one Cu, it has 6 O at 1.83 to 2.07 Å, and one Ga atom has moved 1.5 Å away from it.", "In HSE06 some of the charge is in a band at a charge of 0, so that state is left out.", "The defect's own relaxation in HSE06 gained 0.05 eV at +3, 0.04 eV at +2 and 0.02 eV at +1.", "At a charge of +2 the defect can capture an electron from the conduction-band bottom, which frees 2.82 eV. The atoms then move, by 4.1 amu^½ Å in mass-weighted distance, and give 1.24 eV to phonons, so the emission peaks at 1.59 eV. Of that relaxation, 0.35 eV is the correction for the cell's size, mostly for the ions' polarisation beyond it. The motion and its forces are only those within the cell. By the forces that set off that motion, the phonons' mean energy is 60 meV, and so the Huang–Rhys factor is 21. That makes the band 0.64 eV wide at half its height in the cold, and 0.71 eV at 300 K. The two states' parabolas cross 0.51 eV up, which is the classical barrier to capture without light. Any error in HSE06's gap passes into these energies. Stiff modes rule the phonons' mean energy, so the Huang–Rhys factor is a lower bound. This isn't the light of a transition within Cu's own d or f shells, which wasn't calculated. This hybrid's light, as it's calculated here, wasn't checked against measurement.", "Where Cu has a partly filled d or f shell, its levels are less sure, since its starting structures and spins come from semilocal functionals, and a hybrid too can misplace such a shell. That near the valence-band top, and at so high a charge, (+3/+2) may not lie in the gap at all, given the error of the correction for the cell's size.", "These further numbers aren't settled. A state at a charge of 0 isn't counted, since some of the charge is in a band. If it is counted, then by HSE06's own states, at +3, +2, +1 and 0, (+1/0) lies 0.54 eV inside the conduction band. The energy of so spread an electron depends on the cell. At its one k-point, the perfect crystal's lowest empty level lies 0.87 eV above the conduction-band bottom, and the electron gains up to 0.16 eV by exchange with itself.", "A shallow level's depth isn't the hybrid's own, since the model takes the mass and permittivity that the study in r²SCAN used. In the study in r²SCAN, the last hole at a charge of +3 is bound hardly more deeply, if at all, than one that traps itself in the perfect crystal, which gains 0.68 eV with its self-interaction avoided. So it may belong or pass to the host, and that charge may not be stable. HSE06 often makes so wide a gap too narrow, by a few tenths of an eV or, in the widest, by over 2 eV, so levels may lie further from one edge or both than is given, and one just inside the true gap may be missed."], "on DD-RSH-CAM": ["Our DFT code then relaxed the perfect cell and four of the defect's structures in DD-RSH-CAM, on the same lattice. The perfect cell's atoms moved by up to 0.06 Å, which gained 0.18 eV, and the defect's structures were given the same moves beforehand. The valence-band top and the gap of 5.72 eV are DD-RSH-CAM's by our DFT code for the crystal's own cell, whose atoms were relaxed likewise, but on a k-mesh and with its symmetry kept. That widened the gap by 0.04 eV. DD-RSH-CAM's share of exact exchange falls from 100% at short range to 26% at long range, which is the inverse of the crystal's electronic permittivity, and is half way between at 0.3 Å.", "At each structure's end our DFT code searched for a lower electronic state, with the net spin free. The atoms were held in that search, so it can miss a state that is lower only once they have moved. For the states that count it found none more than 0.03 eV lower.", "With r²SCAN, VASP also relaxed the states that are stable or nearly so in a larger supercell, of 160 atoms whose images lie 12.2 Å apart, and corrected them likewise. That changed their energies by −0.17 eV at +3, +0.08 eV at +2 and +0.01 eV at +1. DD-RSH-CAM wasn't run in that cell, and its energies at those charges are given the same changes. A still larger cell might move a level by up to as much again, either way. Any other charge takes the change of the nearest one that was repeated.", "As the Fermi level rises through the gap, the defect's charge goes from +3 to +2, then +1, then 0. (+3/+2) lies 0.97 eV above the valence-band top and 4.75 eV below the conduction-band bottom. (+2/+1) lies 3.36 eV above the valence-band top and 2.37 eV below the conduction-band bottom. (+1/0) is shallow: no deeper state of its electron was found, and a hydrogen-like model with a calculated band mass of 0.26 free-electron masses binds it by roughly 0.03 eV. No negative state was found to be stable in the gap.", "Counting from the valence-band top, the study from r²SCAN's energies, in HSE06's gap of 4.2 eV, has (+3/+2) at 0.60 eV; (+2/+1) at 1.29 eV; (+1/0) shallow, about 0.03 eV from the conduction-band bottom by a hydrogen-like model. That puts (+3/+2) 3.59 eV and (+2/+1) 2.90 eV below HSE06's conduction-band bottom.", "At a charge of +1, it has 2 O at 1.80 Å. At a charge of +2, with one unpaired electron and 86% of the atoms' spin on one Cu, it has 3 O at 1.79 to 2.07 Å. At a charge of +3, with two unpaired electrons and 64% of the atoms' spin on one Cu, it has 6 O at 1.81 to 2.04 Å, and one Ga atom has moved 1.5 Å away from it.", "In DD-RSH-CAM some of the charge is in a band at a charge of 0, so that state is left out.", "The defect's own relaxation in DD-RSH-CAM gained 0.16 eV at +3, 0.15 eV at +2 and 0.08 eV at +1.", "At a charge of +1 the defect can capture a hole from the valence-band top, which frees 3.36 eV. The atoms then move, by 4.6 amu^½ Å in mass-weighted distance, and give 1.41 eV to phonons, so the emission peaks at 1.95 eV. Of that relaxation, 0.39 eV is the correction for the cell's size, mostly for the ions' polarisation beyond it. The motion and its forces are only those within the cell. By the forces that set off that motion, the phonons' mean energy is 54 meV, and so the Huang–Rhys factor is 26. That makes the band 0.65 eV wide at half its height in the cold, and 0.73 eV at 300 K. The two states' parabolas cross 0.67 eV up, which is the classical barrier to capture without light. Any error in DD-RSH-CAM's gap passes into these energies. Stiff modes rule the phonons' mean energy, so the Huang–Rhys factor is a lower bound. This isn't the light of a transition within Cu's own d or f shells, which wasn't calculated. This hybrid's light, as it's calculated here, wasn't checked against measurement.", "Where Cu has a partly filled d or f shell, its levels are less sure, since its starting structures and spins come from semilocal functionals, and a hybrid too can misplace such a shell.", "These further numbers aren't settled. A state at a charge of 0 isn't counted, since some of the charge is in a band. If it is counted, then by DD-RSH-CAM's own states, at +3, +2, +1 and 0, (+1/0) lies 0.20 eV inside the conduction band. The energy of so spread an electron depends on the cell. At its one k-point, the perfect crystal's lowest empty level lies 0.91 eV above the conduction-band bottom, and the electron gains up to 0.50 eV by exchange with itself.", "A shallow level's depth isn't the hybrid's own, since the model takes the mass and permittivity that the study in r²SCAN used. In the study in r²SCAN, the last hole at a charge of +3 is bound hardly more deeply, if at all, than one that traps itself in the perfect crystal, which gains 0.68 eV with its self-interaction avoided. So it may belong or pass to the host, and that charge may not be stable. In our tests on oxides of Zn, Cd or main-group metals, DD-RSH-CAM's gap was usually wider than the measured one, in nine of them by 0.7 eV on average. So this gap may be too wide, and levels may lie nearer one edge or both than is given.", "No charge more positive than +3 was calculated, though it may reach one, so a level may be missing, and the formation energy too high."]}, "run_times": ["HSE06 single point, with a search for lower states, in our DFT code (80 atoms): 228 s on 8 vCPUs (AMD EPYC).", "HSE06 relaxation, with a search for lower states, in our DFT code, 2 runs (80 to 81 atoms): 163 to 951 s each on 8 vCPUs (AMD EPYC, Intel Xeon).", "HSE06 band edges of the host in our DFT code (10 atoms): 18 s on 16 vCPUs (AMD EPYC).", "HSE06 relaxation of the host's own cell in our DFT code (10 atoms): 97 s on 8 vCPUs (Intel Xeon).", "HSE06 band edges of the host in our DFT code (10 atoms): 29 s on 8 vCPUs (AMD EPYC).", "HSE06 relaxation, with a search for lower states, in our DFT code (81 atoms): 24 s on one H200.", "HSE06 relaxation, with a search for lower states, in our DFT code, 3 runs (81 atoms): 18 to 24 s each on one H100.", "DD-RSH-CAM single point, with a search for lower states, in our DFT code (80 atoms): 378 s on 8 vCPUs (AMD EPYC).", "DD-RSH-CAM relaxation, with a search for lower states, in our DFT code, 2 runs (80 to 81 atoms): 300 to 2,369 s each on 8 vCPUs (AMD EPYC, Intel Xeon).", "DD-RSH-CAM band edges of the host in our DFT code (10 atoms): 24 s on 16 vCPUs (AMD EPYC).", "DD-RSH-CAM relaxation of the host's own cell in our DFT code (10 atoms): 240 s on 8 vCPUs (Intel Xeon).", "DD-RSH-CAM band edges of the host in our DFT code (10 atoms): 210 s on 8 vCPUs (Intel Xeon).", "DD-RSH-CAM relaxation, with a search for lower states, in our DFT code, 2 runs (81 atoms): 29 to 69 s each on one H200.", "DD-RSH-CAM relaxation, with a search for lower states, in our DFT code, 2 runs (81 atoms): 41 to 50 s each on one H100.", "HSE06 single point, with a search for lower states, in our DFT code (81 atoms): 13 s on one H200.", "DD-RSH-CAM single point, with a search for lower states, in our DFT code (81 atoms): 36 s on one H100.", "HSE06 single point of a reference in our DFT code (1 atoms): 38 s on 8 vCPUs (AMD EPYC).", "r²SCAN single point, with a search for lower states, in our DFT code, 4 runs (80 to 81 atoms): 55 to 276 s each on 8 vCPUs (AMD EPYC, Intel Xeon).", "r²SCAN single point of a reference in our DFT code (1 atoms): 4 s on 8 vCPUs (AMD EPYC).", "G₀W₀ of the host in our DFT code (10 atoms): 16 s on 16 vCPUs (AMD EPYC).", "G₀W₀ of a doped supercell in our DFT code (81 atoms): 72 s on 16 vCPUs (Intel Xeon)."]}